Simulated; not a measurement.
{"formula": "Gd3RuO7", "space_group": "Cmcm", "property": "surface energy and band edges", "of": {"face": "(0 0 1)", "termination": "half a plane of O, with half a plane of GdRu at 0.29 Å, half a plane of O at 0.57 Å and Gd2O3 at 2.14 Å beneath it as cut"}, "method": {"name": "r²SCAN on a slab, with HSE06 for the band edges that are marked so", "program": "dft", "known_error": "Magnets with a gap are untested, and on ten faces of other crystals ionisation energies were on average 0.8 eV too low in r²SCAN and 0.4 eV off in HSE06, and up to 1.7 and 1.1 too low."}, "notes": ["The slab was started in the crystal's magnetic order, and no other was tried at the face.", "The band edges are the crystal's own, and leave out the face's states in the gap.", "The moments are sizes, for each element's outermost atoms, however deep those lie. Each is within a sphere whose radius is about 0.4 of its atom's shortest bond, so a change in that bond at the face changes the value by that alone.", "The cut isn't flat, but goes round some atoms.", "The cut breaks 15.5 Gd–O (2.33 to 2.38 Å) and 2.6 Ru–O (1.96 Å) bonds per nm², for the two new faces together.", "The slab's atoms weren't shaken in DFT, so any distortion that orders the orbitals at the face may have been missed. In our tests with a U on six faces whose ions have a choice of orbitals, shaking lowered two surface energies, by 12 and 23%.", "The slab is bare and stoichiometric. A learned potential (PET-OMat, with Tb for Gd) chose its cut and starting positions, from which r²SCAN relaxed it, with its middle held. A reconstruction may have been missed.", "The remaining notes are on the crystal's structure and ground state.", "r²SCAN can choose the wrong magnetic order, or give one to a crystal that really has none."], "caution": "Some of these results are doubtful; see the notes after them.", "structure": {"cell": {"a": 10.631, "b": 7.301, "c": 7.422}, "sites": [["Gd", "4a", 0, 0, 0], ["Gd", "8g", 0.2235, 0.3006, 0.25], ["Ru", "4b", 0, 0.5, 0], ["O", "4c", 0, 0.4148, 0.25], ["O", "8g", 0.1322, 0.0249, 0.25], ["O", "16h", 0.1269, 0.3123, 0.5387]], "relaxed_in": "r²SCAN", "starting_structure": "a calculated one from the Materials Project", "slab": {"atoms": 132, "thickness_A": 22.3, "surface_cell": {"a": 7.3, "b": 10.63, "gamma": 90.0}}}, "values": {"surface_energy_J_per_m2": 1.32, "ionisation_energy_eV": 5.38, "electron_affinity_eV": 4.27, "ionisation_energy_hse06_eV": 6.25, "electron_affinity_hse06_eV": 3.97, "gap_at_face_eV": 0.78, "filled_surface_states_above_valence_top_eV": 0.34, "tensile_surface_stress_averaged_over_directions_N_per_m": 0.5, "outer_atoms_move_out_from_slab_middle_A": {"O": -0.12}, "moment_within_spheres_of_topmost_atoms_μB": {"Gd": 6.82, "Ru": 1.44}, "their_moment_within_spheres_in_the_crystal_μB": {"Gd": 6.88, "Ru": 1.57}}, "ground_state": {"method": "r²SCAN", "program": "dft", "energy_above_hull_meV_per_atom": 0, "magnetic_order": "antiferromagnetic"}, "notes_on_the_results": {"notes": ["In HSE06 the crystal and the slab may have their open shells in different states, so its band edges are less sure.", "The surface stress isn't converged with thickness: a thinner slab gives 1.0 N/m.", "The remaining notes are on the crystal's structure and ground state.", "Without a U, the gap in r²SCAN of a compound with moments on an open d shell can be several times too narrow.", "The ground state leaves out spin–orbit coupling, which is strong on Ru, and can change or remove the moments, and with them the order and any gap."]}, "run_times": {"this_property": ["The learned potential PET-OMat, first guess at the structure, which DFT may not use (44 atoms): 9 s on 4 vCPUs (AMD EPYC).", "The learned potential PET-OMat, screening and relaxations of candidate slabs, 4 runs: from 2.0 min (at most 96 atoms, 1 face) to 11 min (at most 196 atoms, 7 faces) on 16 vCPUs, summing to 24 min.", "r²SCAN single point, 15 runs (spin-polarised): from 47 s (44 atoms, 24 k-points) to 53 min (132 atoms, 6 k-points, cell with vacuum) on 16 vCPUs, summing to 4.4 h.", "r²SCAN single point, 4 runs (132 atoms, 12 k-points, spin-polarised, cell with vacuum): 21 to 29 min each on 32 vCPUs (AMD EPYC), summing to 1.8 h.", "r²SCAN relaxation in a fixed cell, 5 runs (6 k-points, spin-polarised, cell with vacuum): from 56 min (88 atoms, 10 steps) to 6.3 h (132 atoms, 10 steps) on 16 vCPUs, summing to 11 h.", "r²SCAN relaxation in a fixed cell, 3 runs (132 atoms, spin-polarised, cell with vacuum): from 1.7 h (12 k-points, 10 steps) to 2.7 h (8 k-points, 14 steps) on 32 vCPUs (AMD EPYC), summing to 6.5 h.", "r²SCAN single point with band energies, 4 runs (132 atoms, 12 k-points, spin-polarised, cell with vacuum): from 41 min (bands at 14 k-points) to 1.8 h (bands at 17 k-points) on 32 vCPUs (AMD EPYC), summing to 5.0 h.", "r²SCAN single point with band energies (44 atoms, 18 k-points, bands at 1 k-point, spin-polarised): 53 s on 16 vCPUs (AMD EPYC).", "HSE06 single point with band energies, 2 runs (44 atoms, 18 k-points, bands at 2 k-points, spin-polarised): 8.9 to 15 min each on 32 vCPUs (AMD EPYC).", "PBEsol+U single point (44 atoms, 4 k-points, spin-polarised): 50 s on 4 vCPUs (AMD EPYC).", "HSE06 single point, 5 runs (spin-polarised): from 6.6 min (44 atoms, 18 k-points) to 7.1 h (88 atoms, 6 k-points, cell with vacuum) on 32 vCPUs, summing to 21 h.", "Together these used 1370 vCPU-hours.", "These runs were for 4 cuts of its faces together."]}}